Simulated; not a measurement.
{"formula": "C8H24Ge4MnN2S10", "space_group": "I-4", "property": "surface energy and band edges", "of": {"face": "(1 0 0)", "termination": "S (out of H3S), with S at 0.83 Å, 2 H at 1.26 Å, Ge at 1.58 Å, S at 1.66 Å, 3 H (out of H3S) at 1.89 Å and C2H at 2.08 Å beneath it as cut"}, "method": {"name": "r²SCAN+rVV10 on a slab", "program": "dft"}, "notes": ["The cut isn't flat, but goes round some atoms.", "The cut breaks 1.5 Mn–S (2.42 Å) bonds per nm², for the two new faces together.", "The slab is bare and stoichiometric. A learned potential (PET-OMat) chose its cut and starting positions, from which r²SCAN+rVV10 relaxed it.", "The remaining notes are on the crystal's structure and ground state.", "Without a U, the gap in r²SCAN+rVV10 of a compound with moments on an open d shell can be several times too narrow.", "r²SCAN+rVV10 can choose the wrong magnetic order, or give one to a crystal that really has none."], "caution": "Some of these results are doubtful; see the notes after them.", "structure": {"cell": {"a": 9.403, "c": 14.201}, "sites": [["N", "2a", 0, 0, 0], ["N", "2c", 0, 0.5, 0.25], ["H", "8g", 0.0386, 0.1485, 0.1053], ["H", "8g", 0.0812, 0.1392, 0.8967], ["H", "8g", 0.0577, 0.3578, 0.1444], ["H", "8g", 0.0561, 0.7148, 0.2342], ["H", "8g", 0.0974, 0.3723, 0.3532], ["H", "8g", 0.0834, 0.7934, 0.016], ["Mn", "2b", 0, 0, 0.5], ["Ge", "8g", 0.0734, 0.3233, 0.6606], ["C", "8g", 0.0345, 0.6237, 0.189], ["C", "8g", 0.0503, 0.8814, 0.0608], ["S", "4f", 0, 0.5, 0.5659], ["S", "8g", 0.1076, 0.7562, 0.7477], ["S", "8g", 0.1679, 0.1555, 0.5778]], "relaxed_in": "r²SCAN+rVV10", "starting_structure": "a calculated one from the Materials Project", "slab": {"atoms": 196, "thickness_A": 18.8, "surface_cell": {"a": 9.4, "b": 14.2, "gamma": 90.0}}}, "values": {"surface_energy_J_per_m2": null, "ionisation_energy_eV": null, "electron_affinity_eV": null}, "ground_state": {"method": "r²SCAN+rVV10", "program": "dft", "energy_above_hull_meV_per_atom": 52, "magnetic_order": "antiferromagnetic"}, "notes_on_the_results": {"notes": ["More than 3.5 Å below the face, neighbouring atoms move 0.9 Å against each other as the slab relaxes, so it may no longer be a piece of this crystal. So its figures are unreliable, and none is given as a value.", "The remaining notes are on the crystal's structure and ground state.", "The spins lie 9.4 Å or more apart and hardly couple, so they would be paramagnetic at all but the lowest temperatures."], "on_the_method": {"known_error": "None applies, since it gives no value."}}, "run_times": {"this_property": ["The learned potential PET-OMat, first guess at the structure, which DFT may not use (98 atoms): 15 s on 4 vCPUs (Intel Xeon).", "The learned potential PET-OMat, screening and relaxations of candidate slabs, 6 runs: from 11 s (at most 96 atoms) to 19 min (at most 200 atoms, 4 faces) on 16 vCPUs, summing to 54 min.", "r²SCAN+rVV10 single point, 14 runs (spin-polarised): from 15 s (98 atoms, 16 k-points) to 26 min (196 atoms, 36 k-points, cell with vacuum) on 16 vCPUs, summing to 74 min.", "r²SCAN+rVV10 single point, 3 runs (294 atoms, 20 k-points, spin-polarised, cell with vacuum): 16 to 37 min each on 32 vCPUs (Intel Xeon), summing to 71 min.", "r²SCAN+rVV10 relaxation in a fixed cell, 3 runs (196 atoms, spin-polarised, cell with vacuum): from 16 min (4 k-points, 12 steps) to 39 min (9 k-points, 19 steps) on 16 vCPUs (Intel Xeon), summing to 76 min.", "r²SCAN+rVV10 relaxation in a fixed cell (294 atoms, 9 k-points, spin-polarised, cell with vacuum, 10 steps): 26 min on 32 vCPUs (Intel Xeon).", "r²SCAN+rVV10 single point with band energies (294 atoms, 20 k-points, bands at 14 k-points, spin-polarised, cell with vacuum): 30 min on 32 vCPUs (Intel Xeon).", "r²SCAN+rVV10 single point with band energies (98 atoms, 8 k-points, bands at 1 k-point, spin-polarised): 38 s on 16 vCPUs (Intel Xeon).", "HSE06 single point with band energies (98 atoms, 4 k-points, bands at 1 k-point, spin-polarised): 79 s on 32 vCPUs (Intel Xeon).", "HSE06 single point (196 atoms, 4 k-points, spin-polarised, cell with vacuum): 36 min on 16 vCPUs (Intel Xeon).", "Together these used 133 vCPU-hours.", "These runs were for 5 cuts of its faces together."]}}